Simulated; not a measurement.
{"formula": "YbZr2F11", "space_group": "Ibam", "property": "magnetic ground state among collinear orders", "method": {"name": "r²SCAN", "program": "dft", "known_error": "On compounds of Ce, Yb and the actinides in our tests, it told rightly whether a magnet has a net moment or is an antiferromagnet in 29 of 41, and gave moments to 30 of 43 that have no magnetic order. Its competing phases and elements may have used any of our builds. Put on one zero, their energies agreed within 0.13 meV per atom in nine of ten, but about one magnetic run in fifty ended in another state."}, "notes": ["The moments are spins alone, and a site's is that within a sphere whose radius is about 0.4 of its atom's shortest bond.", "The values with spin–orbit coupling rest on a further run, with no atom moved and the spins started along c. All the others leave it out.", "r²SCAN binds trivalent Yb too weakly, by about 0.6 eV for each Yb atom beyond its usual error, and divalent YbCl₂ by 0.4, in our tests against measurement. It also puts Yb's filled 4f levels too high, which narrows the gap of a compound of divalent Yb or closes it.", "This is the lowest state found from eight collinear starts.", "Beside the open 4f shell of trivalent Ce, Eu or Yb, the gap in r²SCAN usually opens at the 4f levels, and was 4 to 8 times too narrow in our tests on five oxides.", "With spin–orbit coupling a gap in r²SCAN is usually too narrow, so it needn't be nearer the real one than the gap without."], "caution": "Some of these results are doubtful; see the notes after them.", "structure": {"cell": {"a": 7.73, "b": 9.874, "c": 10.501}, "sites": [["Yb", "4a", 0, 0, 0.25], ["Zr", "8j", 0.1383, 0.318, 0], ["F", "4d", 0.5, 0, 0], ["F", "8j", 0.1275, 0.7169, 0], ["F", "16k", 0.1014, 0.178, 0.1404], ["F", "16k", 0.2264, 0.0756, 0.3659]], "relaxed_in": "r²SCAN", "starting_structure": "a guess, made by putting other elements into another crystal's structure, and relaxing or resizing it with learned potentials"}, "values": {"magnetic_order": "ferromagnetic", "kind_of_order_is_decided_in_this_method": false, "net_moment_μB_per_formula_unit": 1.0, "magnetisation_T": 0.058, "site_moments_μB": {"Yb": 0.98}, "with_spin_orbit": {"sizes_of_spin_moments_μB": {"Yb": 0.9}, "net_spin_moment_μB_per_formula_unit": 0.92}, "without_it_on_the_same_k_points": {"sizes_of_spin_moments_μB": {"Yb": 0.98}, "net_spin_moment_μB_per_formula_unit": 1.0}}, "ground_state": {"method": "r²SCAN", "program": "dft", "energy_above_hull_meV_per_atom": 13}, "notes_on_the_results": {"notes": ["The lowest orders that were compared lie within 1 meV per magnetic atom of each other, so in this method the crystal would order only below about 10 K, if at all, unless other pairs of spins couple more strongly.", "The magnetic order is undecided, since the lowest states are too close to rank with confidence. One of them has opposed spins and no net moment, and the values are for another."]}}